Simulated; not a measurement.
{"formula": "YbS", "space_group": "Fm-3m", "property": "the elastic constants, and the bulk, shear and Young's moduli, in a hybrid", "method": {"name": "small strains in a hybrid, starting from the crystal as relaxed in PBE0", "program": "dft", "run_in": "PBE0", "as_run": ["The DFT code strained the relaxed crystal in PBE0. Its stresses aren't corrected for its coarse k-mesh, since r²SCAN may not hold this insulator's state."], "in_general": "The crystal is strained slightly along each independent direction, in the hybrid that relaxed it and its own magnetic order. Each cell's atoms are relaxed on a coarse k-mesh, and r²SCAN's change of stress on a fine one corrects for that, except in a magnetic or correlated insulator, or where a strain nearly closes r²SCAN's gap. The moduli are Hill's means at 0 K. The DFT code relaxes the crystal and each strained cell's atoms, and gives the stresses. Our own scripts combine them and fit the constants."}, "notes": ["The DFT code strained the relaxed crystal in PBE0. Its stresses aren't corrected for its coarse k-mesh, since r²SCAN may not hold this insulator's state."], "structure": {"cell": {"a": 5.708}, "sites": [["Yb", "4a", 0, 0, 0], ["S", "4b", 0.5, 0.5, 0.5]], "relaxed_in": "PBE0", "starting_structure": "a measured one from the Crystallography Open Database"}, "values": {"bulk_modulus_in_GPa": 58, "shear_modulus_in_GPa": 45, "Young's_modulus_in_GPa": 107}, "notes_on_the_results": {"notes": ["Elastic constants in GPa (atoms relaxed under strains of about 1%): C₁₁ = 142, C₁₂ = 16.9, C₄₄ = 36.1.", "A polycrystal, by Hill's mean: bulk modulus 58.5 GPa, shear modulus 45.0 GPa, Young's modulus 107 GPa, Poisson's ratio 0.19."]}, "run_times": {"this_calculation": ["PBE0 relaxation in a fixed cell for the elastic constants, 3 runs (2 atoms, 1,024 k-points, 1 step): 20 to 43 s each on 16 vCPUs (AMD EPYC), summing to 1.7 min."]}}